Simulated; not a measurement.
{"formula": "Eu2(CN2)F2", "space_group": "P-3m1", "property": "magnetic ground state among collinear orders", "method": {"name": "r²SCAN", "program": "dft", "known_error": "On compounds whose moments are Eu's in our tests, it told rightly whether a magnet has a net moment or is an antiferromagnet in 40 of 65, gave a net moment to 25 of the 51 antiferromagnets, and gave moments to all 6 that have no magnetic order. Its competing phases and elements may have used any of our builds. Put on one zero, their energies agreed within 0.13 meV per atom in nine of ten, but about one magnetic run in fifty ended in another state."}, "notes": ["The moments are spins alone, and a site's is that within a sphere whose radius is about 0.4 of its atom's shortest bond.", "r²SCAN can make the volume of a compound of divalent Eu 5% too small.", "r²SCAN puts europium's filled 4f states too high, so the real gap may be much wider than r²SCAN's."], "caution": "Some of these results are doubtful; see the notes after them.", "structure": {"cell": {"a": 4.012, "c": 8.296}, "sites": [["Eu", "2d", "1/3", "2/3", 0.2945], ["C", "1a", 0, 0, 0], ["N", "2c", 0, 0, 0.1486], ["F", "2d", "1/3", "2/3", 0.5948]], "relaxed_in": "r²SCAN", "starting_structure": "a calculated one, made by putting other elements into a structure from the Materials Project or the Crystallography Open Database and relaxing it with the learned potential PET-OMat"}, "values": {"magnetic_order": "ferromagnetic", "kind_of_order_is_decided_in_this_method": false, "net_moment_μB_per_formula_unit": 14.0, "magnetisation_T": 1.41, "site_moments_μB": {"Eu": 6.74}, "list_of_orders": [{"order": "parallel spins", "energy_meV_per_magnetic_atom": 0}, {"order": "spins opposed in none of the Eu–Eu pairs at 4.01 Å, all at 4.12 Å and none at 5.41 Å", "energy_meV_per_magnetic_atom": 0.4}, {"order": "spins opposed in none of the Eu–Eu pairs at 4.01 Å, none at 4.12 Å and all at 5.41 Å", "energy_meV_per_magnetic_atom": 1.9}, {"order": "spins opposed in none of the Eu–Eu pairs at 4.01 Å, all at 4.12 Å and all at 5.41 Å", "energy_meV_per_magnetic_atom": 2.2}]}, "ground_state": {"method": "r²SCAN", "program": "dft", "energy_above_hull_meV_per_atom": 13}, "notes_on_the_results": {"notes": ["By their coarse meshes of k-points, the list's energies can be several meV off.", "The magnetic order is undecided, since the lowest states are too close to rank with confidence. One of them has opposed spins and no net moment, and the values are for another.", "This is the lowest state found from nine collinear starts. The list's distances and energies, per Eu, are from rougher runs with fewer k-points, on the structure relaxed from parallel spins. With the full k-points, and relaxed only where that promised a gain, the best other state lies 0.5 meV per Eu higher. In the rougher runs, an opposed order at +1.9 meV per Eu has a gap in r²SCAN that is 0.07 eV wider than parallel spins'. The list leaves out further states, from +4.8 up."]}}